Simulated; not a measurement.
{"formula": "YBiSe3", "space_group": "P2_1/m", "property": "point defect", "of": {"defect": "F on Se's site", "site": ["Se", "2e", 0.9761, 0.25, 0.6638]}, "method": {"name": "r²SCAN+rVV10 supercell at one k-point, searched from several starting structures in PBEsol, corrected for its size, and set against HSE06's band edges", "program": "VASP 6.6.1, with our DFT code for the band edges and the permittivity, and pydefect 0.10.1 for the correction"}, "notes": ["Charges from +1 to −1 were calculated, in a supercell of 50 atoms whose images lie 10.9 Å apart. There, at one mean-value k-point, away from Γ, VASP relaxed 13 defect structures with PBEsol, and then, with r²SCAN+rVV10, the best at each charge that the defect held. A relaxation stops, often at its first step in the second functional, once it is predicted to gain under 4 meV more in the first or 8 meV in the second, and that gain is counted. One that runs out of steps may have up to 50 meV left. The size correction (after Kumagai and Oba) uses a static permittivity of 12 to 38 by axis. Of three sites it is on the one that is lowest at a charge of +1, by 0.33 and 0.72 eV in PBEsol. Its other charges were started only there, and on another site its levels may differ.", "Only the nearest neighbours are listed, so longer bonds may be left out.", "The remaining notes are on the crystal's structure and ground state.", "Without spin–orbit coupling, the gap in r²SCAN+rVV10 of a compound of Pb, Bi or Po can be far wider than the real one, as it is in PbTe and Bi₂Te₃.", "With spin–orbit coupling a gap in r²SCAN+rVV10 is usually too narrow, so it needn't be nearer the real one than the gap without."], "caution": "Some of these results are doubtful; see the notes after them.", "structure": {"cell": {"a": 7.117, "b": 4.118, "c": 10.389, "beta": 100.81}, "sites": [["Y", "2e", 0.235, 0.25, 0.4784], ["Bi", "2e", 0.3505, 0.25, 0.8555], ["Se", "2e", 0.5559, 0.25, 0.3531], ["Se", "2e", 0.748, 0.25, -0.0154], ["Se", "2e", 0.9761, 0.25, 0.6638]], "relaxed_in": "r²SCAN+rVV10", "starting_structure": "a calculated one from the Alexandria database"}, "values": {"host_band_gap_eV": 1.92, "stable_charges": [1, 0], "further_charges_may_be_stable": true, "transition_levels": [{"charges": "+1/0", "above_valence_band_eV": 1.48, "below_conduction_band_eV": 0.44, "kind": "electron localised at the defect"}], "formation_energy_with_fermi_level_at_valence_band_top_eV": {"+1": -0.01, "0": 1.47, "-1": 3.46}, "formation_energy_with_fermi_level_in_mid_gap_eV": 0.95, "growth_for_these_energies": {"favours_the_defect": "most", "chemical_potentials_from_elements_at_0_K_eV": {"F": -4.6, "Se": -0.73}, "in_equilibrium_with": ["the phases into which the crystal would decompose, in its place", "elemental Bi", "solid Bi₂Se₃ from the Materials Project", "solid Y₂Se₃ from the Materials Project", "solid YSeF (structure by analogy)"]}, "unpaired_electrons": {"+1": 0, "0": 1}, "capture_of_a_carrier": {"charge_before": 0, "captures": "hole", "zero_phonon_line_eV": 1.48, "relaxation_energy_eV": 0.68, "mean_phonon_energy_meV": 14, "huang_rhys_factor": 50.1, "classical_barrier_to_nonradiative_capture_eV": 0.23, "emission_peak_if_radiative_eV": 0.8, "emission_width_at_300_K_eV": 0.45}}, "ground_state": {"method": "r²SCAN+rVV10", "program": "our DFT code", "energy_above_hull_meV_per_atom": 36, "magnetic_order": "none"}, "notes_on_the_results": {"notes": ["Aligned by the mean electrostatic potential, HSE06's valence-band top lies 0.17 eV below r²SCAN+rVV10's, and its conduction-band bottom 0.11 eV above r²SCAN+rVV10's, whose gap is 1.64 eV with the supercell's settings. These values leave out spin–orbit coupling, which narrows the ground state's gap by 0.78 eV. Unless it is said below, a deep level stays put while those edges move, so its depth changes by that edge's shift.", "At the level (+1/0) the electron is localised on a single Bi (one with 5 Se neighbours). Its energy is taken from the orbital that it fills, in the distorted cell with that orbital empty, since r²SCAN would spread it out, and moves with the conduction-band bottom from r²SCAN to HSE06. It isn't known whether the defect can turn negative, since no starting structure put a second electron into the first one's distortion.", "At a charge of +1, it has 3 Y at 2.36 to 2.48 Å, where Se had 3 Y at 2.80 to 2.90 Å and 1 Bi at 3.01 Å (of which 1 Bi is now 3.75 Å away), and lies 0.9 Å off the site. At a charge of 0 the defect has the localised electron. 54% of its orbital is on one Bi, with 15% on one Se nearby. The Bi's 5 bonds to Se, of 2.73 to 3.19 Å, change by between −0.02 and +0.48 Å. The Bi moves 0.31 Å relative to those neighbours.", "At a charge of −1 it or the atoms near it can rearrange, but the best such structure that was found misses being stable by 0.07 eV where it comes nearest: it has 3 Y at 2.30 to 2.46 Å, where Se had 3 Y at 2.80 to 2.90 Å and 1 Bi at 3.01 Å (of which 1 Bi is now 3.55 Å away), and lies 1.0 Å off the site.", "These energies put the crystal 36 meV per atom above its competing phases of other formulas, so it is taken as level with them, which narrows the chemical potentials' range or fixes them.", "At a charge of 0 the defect can capture a hole from the valence-band top, which frees 1.48 eV. The atoms then move, by 5.6 amu^½ Å in mass-weighted distance, and give 0.68 eV to phonons, so the emission peaks at 0.80 eV. Of that relaxation, 0.13 eV is the correction for the cell's size, mostly for the ions' polarisation beyond it. The motion and its forces are only those within the cell. By the forces that set off that motion, the phonons' mean energy is 14 meV, and so the Huang–Rhys factor is 50. That makes the band 0.23 eV wide at half its height in the cold, and 0.45 eV at 300 K. The two states' parabolas cross 0.23 eV up, which is the classical barrier to capture without light. Any error in HSE06's gap passes into these energies. Stiff modes rule the phonons' mean energy, so the Huang–Rhys factor is a lower bound. In our tests in GaN, this method's emission peaks were 0.15 to 0.9 eV too low.", "F₂ is taken as no richer than at 1000 K and 1 bar, and all else is at 0 K. With the Fermi level less than 0.01 eV above the valence-band top its energy is below zero, so it would form until it had pushed the Fermi level back."], "on_the_method": {"known_error": "Twenty donors' levels were 0.15 eV from measured ones on average, but the seven deeper than 0.1 eV were 0.4 off and the worst 1.4; formation energies were 0.5 eV off for Schottky and Frenkel pairs, nearly all in halides, and a like calculation of neutral oxygen vacancies was 0.8 eV off."}}, "run_times": {"this_property": ["Our DFT code, r²SCAN single point, 2 runs (10 atoms): 10 s (36 k-points) and 18 s (144 k-points) on 4 vCPUs (AMD EPYC).", "Our DFT code, r²SCAN single point with band energies (10 atoms, 36 k-points, bands at 89 k-points): 8 s on 16 vCPUs (AMD EPYC).", "Our DFT code, r²SCAN single point with band energies, 2 runs (10 atoms, 36 k-points): 14 s (bands at 19 k-points) and 16 s (bands at 41 k-points) on 4 vCPUs (AMD EPYC).", "Our DFT code, HSE06 single point with band energies (10 atoms, 36 k-points, bands at 5 k-points): 2.4 min on 16 vCPUs (AMD EPYC).", "Our DFT code, r²SCAN single point with band energies (10 atoms, 72 k-points, bands at 4 k-points): 16 s on 4 vCPUs (AMD EPYC).", "Our DFT code, r²SCAN DFPT Γ-point phonons, permittivity and Born charges with their ground state (10 atoms, 48 k-points, further k-points of its own for the field's response): 1.7 min on 16 vCPUs (AMD EPYC).", "pydefect, finite-size charge corrections, 18 runs: 2 to 5 s each on 4 vCPUs (AMD EPYC), summing to 58 s.", "Its runs, timed or not, include those on the perfect crystal, and any on an element, but not those behind its hull of competing phases."]}}